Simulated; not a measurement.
{"formula": "Cr3Ge0.75Ir0.25", "space_group": "Pm-3n", "property": "random alloy", "of": {"alloy": "Cr3Ge1-xIrx", "x": 0.25}, "method": {"name": "r²SCAN on a special quasirandom cell of 64 atoms, at 0 K and without the entropy of mixing", "program": "The DFT code, and icet 4.0 for the arrangement", "known_error": "We have no test on such alloys, and in our tests on eight alloys of two metals, the mixing energy missed the measured or fitted one by 17 meV per atom on average, and by 48 in Cu–Au."}, "notes": ["In our tests on metals, r²SCAN made strong magnets' moments 14% too large on average, and gave moments to many that have no magnetic order, which can also shift a mixing energy.", "The cell holds only 4 Ir atoms, so it is a rough stand-in for a random alloy.", "The distances are means over each shared site's 12 nearest atoms.", "r²SCAN puts the magnetic metals Cr, Fe and Co too low in energy beside many of their compounds, so one that has been made can seem unstable, most of all where that element is among its competing phases. In our tests, the formation energies of CoSb, Co₂P, Zr₂Co, HfCo₂, FeGe, FeSi and Cr₃Si lay about 0.1 to 0.2 eV per atom above measured ones, but those of Pt's alloys with Cr or Fe (CrPt₃, FePt, FePt₃ and Fe₃Pt) lay about as far below."], "values": {"mixing_energy_meV_per_atom": -6.5, "interaction_parameter_eV_per_shared_site": -0.138, "formation_energy_eV_per_atom": 0.007, "net_spin_moment_μB_per_atom": null, "mean_sizes_of_spin_moments_in_atomic_spheres_μB": {"Cr": 2.33}, "density_g_per_cm3": 8.1, "volume_Å3_per_atom": 13.25, "volume_above_vegards_law_percent": 3.1, "mean_nearest_neighbour_distances_Å": {"Cr–Ge": 2.64, "Cr–Ir": 2.65}}, "structure": {"cell": {"a": 4.733}, "sites": [["Cr", "6c", 0.25, 0, 0.5], [{"Ge": 0.75, "Ir": 0.25}, "2a", 0, 0, 0]], "relaxed_in": "r²SCAN", "starting_structure": "one between the relaxed Cr3Ge and Cr3Ir, both begun in the structure of Cr3Ge, which is a calculated one from the Materials Project"}, "ground_state": {"method": "r²SCAN", "program": "dft", "energy_above_hull_meV_per_atom": 60}, "notes_on_the_results": {"notes": ["Among measured and predicted phases the hull is of Cr, Cr5Ge3 (I4/mcm) and Ir4Ge5 (P-4c2), and lies 66 meV per atom below the end members in this structure, from which the mixing energy is taken.", "The mixing energy takes the end members on the cell's own k-points, and would be −6.6 meV per atom with them on their usual meshes. In our tests on small cells of metals, the k-points left errors of up to 4 meV per atom in the mixing energy.", "The cell's spins were started in the antiferromagnetic order that was found for Cr3Ge. No other start was tried, so a lower state may exist, and a real alloy's spins may be disordered. The mixing energy is taken from each end member's own lowest state, which for Cr3Ir is antiferromagnetic.", "The structure is the supercell's average, in Cr3Ge's symmetry, and the atoms lie up to 0.06 Å from its sites. A learned potential took the relaxation's first steps, and DFT finished it.", "The formation energy is relative to antiferromagnetic bcc Cr, diamond Ge and fcc Ir.", "The cell's net moment of 0.02 μB per atom doesn't count as a value, since it may depend on this one arrangement, and on how its spins were started."]}, "run_times": {"this_property": ["r²SCAN single point, 24 runs: from 5 s (8 atoms, 432 k-points, light settings) to 38 s (8 atoms, 864 k-points, spin-polarised) on 4 vCPUs (AMD EPYC), summing to 6.1 min.", "r²SCAN single point, 8 runs (16 atoms, spin-polarised, light settings): from 8 s (6×6×6 k-mesh) to 16 s (250 k-points) on 16 vCPUs (AMD EPYC), summing to 85 s.", "r²SCAN relaxation, 2 runs (8 atoms, 500 k-points, 6 steps): 6 to 7 s each on 4 vCPUs (AMD EPYC).", "r²SCAN relaxation, 3 runs (spin-polarised): from 15 s (8 atoms, 500 k-points, 6 steps) to 31 s (16 atoms, 180 k-points, 8 steps) on 16 vCPUs (AMD EPYC), summing to 71 s.", "r²SCAN single point with band energies (8 atoms, 864 k-points, bands at 213 k-points, spin-polarised): 23 s on 16 vCPUs (AMD EPYC).", "The learned potential PET-OMat, first guess at the structure, which DFT may not use (8 atoms): 10 s on 4 vCPUs (AMD EPYC).", "r²SCAN single point, 33 runs (8 atoms): from 7 s (500 k-points, light settings) to 65 s (500 k-points, spin-polarised, light settings) on 4 vCPUs (Intel Xeon), summing to 14 min.", "r²SCAN single point, 11 runs (spin-polarised): from 8 s (8 atoms, 500 k-points, light settings) to 11 min (64 atoms, 150 k-points) on 16 vCPUs (AMD EPYC), summing to 14 min.", "r²SCAN relaxation, 8 runs (spin-polarised): from 8 s (8 atoms, 500 k-points, 5 steps) to 7.3 min (64 atoms, 4×4×4 k-mesh, 6 steps) on 16 vCPUs (AMD EPYC), summing to 9.8 min.", "r²SCAN single point with band energies (8 atoms, 864 k-points, bands at 213 k-points, spin-polarised): 25 s on 16 vCPUs (AMD EPYC).", "The learned potential PET-OMat, relaxations of the shaken end members, with the choice of their supercell (64 atoms): 25 s on 4 vCPUs (AMD EPYC).", "icet and the learned potential PET-OMat, search for a special quasirandom structure, and its relaxation to start DFT from (64 atoms): 21 s on 4 vCPUs (AMD EPYC).", "Together these used 8.7 vCPU-hours.", "Its runs, timed or not, include those on its pure end members."]}}